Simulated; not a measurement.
{"formula": "ScAgZn4", "space_group": "P6/mmm", "property": "relaxed structure and formation energy", "method": {"name": "r²SCAN", "program": "dft", "known_error": "On alloys and other crystals with few anions or none in our tests, it missed measured formation enthalpies by 0.05 eV per atom and volumes by 1.5% on average. Its competing phases and elements may have used any of our builds. Put on one zero, their energies agreed within 0.13 meV per atom in nine of ten, but about one magnetic run in fifty ended in another state."}, "notes": ["A learned potential took the relaxation's first steps, and DFT finished it. No distortion of lower symmetry was looked for, except any that an order of spins or orbitals brings, so the crystal may be unstable against one.", "The hull is built from a list of measured and predicted phases of these elements, in the same method. Most of those were relaxed by a learned potential and then loosely by DFT, which in a few left the potential's cell as it was.", "In our tests the cohesive energies of 22 transition metals missed by 0.4 eV per atom on average, and a compound carries its elements' errors in proportion.", "The states at the Fermi level are averaged over about 0.1 eV.", "The formation energy is relative to hcp Sc (ferromagnetic in r²SCAN, unlike the real metal; the moments lower that metal by about 40 meV per Sc atom), fcc Ag and hcp Zn.", "Our list of phases has no other structure of this formula, so none was compared."], "values": {"formation_energy_eV_per_atom": -0.236, "energy_above_hull_meV_per_atom": 23, "cohesive_energy_eV_per_atom": 2.37, "band_gap_eV": 0.0, "states_at_fermi_level_per_eV_per_atom": 0.4, "unenhanced_sommerfeld_coefficient_mJ_per_K2_per_mol_of_atoms": 0.93, "density_g_per_cm3": 7.15, "volume_Å3_per_atom": 16.05, "magnetic_order": "none", "dimensions_of_bonding": 3, "is_polar": false, "nearest_neighbours_Å": {"Zn–Zn": 2.5, "Ag–Zn": 2.89, "Sc–Zn": 2.93}, "neighbours": {"Sc": "12 Zn at 2.93 Å and 2 Ag at 2.95 Å", "Ag": "12 Zn at 2.89 Å and 2 Sc at 2.95 Å", "Zn": "5 Zn (3 at 2.50, 1 at 2.88 and 1 at 3.03 Å), 3 Ag at 2.89 Å and 3 Sc at 2.93 Å"}, "lowest_mixture_of_other_formulas": [{"formula": "ScZn3", "space_group": "Pnma", "share_of_atoms": 0.417, "formation_energy_eV_per_atom": -0.359, "structure_is_by_analogy": true}, {"formula": "Sc3Zn17", "space_group": "Im-3", "share_of_atoms": 0.417, "formation_energy_eV_per_atom": -0.263, "structure_is_from": "the Materials Project"}, {"formula": "Ag", "share_of_atoms": 0.167}], "energy_above_that_mixture_meV_per_atom": 23}, "structure": {"cell": {"a": 4.338, "c": 5.909}, "sites": [["Sc", "1a", 0, 0, 0], ["Ag", "1b", 0, 0, 0.5], ["Zn", "4h", "1/3", "2/3", 0.2565]], "relaxed_in": "r²SCAN", "before_relaxation": {"source": "a calculated one from the Alexandria database", "space_group": "P6/mmm", "cell": {"a": 4.41, "c": 5.906}, "sites": [["Sc", "1a", 0, 0, 0], ["Ag", "1b", 0, 0, 0.5], ["Zn", "4h", "1/3", "2/3", 0.2519]]}}, "notes_on_the_results": {"notes": ["No lower state came from starting with parallel or opposed spins."]}, "run_times": {"relaxation_and_ground_state": ["The learned potential PET-MAD, first guess at the structure, which DFT may not use (6 atoms): 11 s on 4 vCPUs (AMD EPYC).", "r²SCAN single point, 9 runs: from 6 s (6 atoms, 384 k-points, light settings) to 24 s (12 atoms, 192 k-points, spin-polarised, light settings) on 4 vCPUs (AMD EPYC), summing to 1.8 min.", "r²SCAN relaxation (6 atoms, 567 k-points, 5 steps): 14 s on 4 vCPUs (AMD EPYC).", "r²SCAN single point with band energies (6 atoms, 567 k-points, bands at 182 k-points): 9 s on 4 vCPUs (AMD EPYC).", "Together these used 9.3 vCPU-minutes."]}}